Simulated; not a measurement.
{"formula": "Ca10V6O25", "space_group": "P-6", "property": "infrared spectrum", "method": {"name": "r²SCAN, from the harmonic vibrations at Γ and the Born charges", "program": "dft", "known_error": "In our tests of r²SCAN on 200 measured infrared and Raman lines of 41 crystals, half of the frequencies were within 1.6% and nine in ten within 7%, soft ones worst, but no intensity was compared with a measurement."}, "notes": ["By symmetry, the optical modes are 24A′ + 16E″, seen in Raman spectra alone; 16A″, seen in infrared spectra alone; and 24E′, seen in both Raman and infrared spectra.", "Only a few kinds of bond are examined in naming a mode's motion, so it may also stretch others.", "The lines are at their harmonic, transverse frequencies, and a negative one is imaginary. Stability away from Γ wasn't calculated. Intensities are areas, averaged over directions and for a mole of the formula as it's written. A relative one has the largest as 100, and is null where symmetry forbids the line. Brackets give the direction of the field that is absorbed. Only the main shares of the kinetic energy are given.", "The remaining notes are on the crystal's structure and ground state.", "In our tests on thirteen oxides of pentavalent V, the gap in r²SCAN was from 13% narrower than the measured one to 30% wider, and more often wider."], "caution": "Some of these results are doubtful; see the notes after them.", "structure": {"cell": {"a": 9.944, "c": 6.86}, "sites": [["Ca", "2g", 0, 0, 0.2448], ["Ca", "2h", "1/3", "2/3", 0.2512], ["Ca", "3j", 0.4591, 0.1013, 0], ["Ca", "3k", 0.3834, 0.3233, 0.5], ["V", "3j", 0.0862, 0.72, 0], ["V", "3k", 0.0264, 0.3044, 0.5], ["O", "1e", "2/3", "1/3", 0], ["O", "3j", 0.0241, 0.8504, 0], ["O", "3j", 0.19, 0.4749, 0], ["O", "3k", 0.076, 0.8802, 0.5], ["O", "3k", 0.1582, 0.4981, 0.5], ["O", "6l", 0.0215, 0.6002, 0.1979], ["O", "6l", 0.3436, 0.097, 0.3069]], "relaxed_in": "r²SCAN", "starting_structure": "a calculated one from the Materials Project"}, "values": {"infrared_active_lines": 40, "strongest_line_cm-1": 826, "its_intensity_km_per_mol": 8166, "total_intensity_km_per_mol": 28482, "highest_polar_longitudinal_frequency_cm-1": 934, "lines": [{"frequency_cm-1": -21, "symmetry": "E″", "relative_intensity": null, "raman_active": true, "kinetic_energy": "O 66%, Ca 27%", "motion": "turns VO₄ groups"}, {"frequency_cm-1": 63, "symmetry": "A″ (∥ c)", "relative_intensity": 0, "raman_active": false, "kinetic_energy": "O 87%", "motion": "turns VO₄ groups"}, {"frequency_cm-1": 77, "symmetry": "A′", "relative_intensity": null, "raman_active": true, "kinetic_energy": "O 53%, V 30%, Ca 17%", "motion": "shifts VO₄ groups"}, {"frequency_cm-1": 84, "symmetry": "E′ (⊥ c)", "relative_intensity": 4, "raman_active": true, "kinetic_energy": "Ca 45%, O 41%"}, {"frequency_cm-1": 90, "symmetry": "E″", "relative_intensity": null, "raman_active": true, "kinetic_energy": "O 50%, Ca 36%"}, {"frequency_cm-1": 100, "symmetry": "E′ (⊥ c)", "relative_intensity": 0, "raman_active": true, "kinetic_energy": "O 47%, Ca 36%, V 18%"}, {"frequency_cm-1": 102, "symmetry": "A″ (∥ c)", "relative_intensity": 0, "raman_active": false, "kinetic_energy": "O 78%", "motion": "turns VO₄ groups"}, {"frequency_cm-1": 109, "symmetry": "A′", "relative_intensity": null, "raman_active": true, "kinetic_energy": "O 49%, V 26%, Ca 25%", "motion": "shifts VO₄ groups"}, {"frequency_cm-1": 112, "symmetry": "E″", "relative_intensity": null, "raman_active": true, "kinetic_energy": "Ca 43%, O 36%, V 21%"}, {"frequency_cm-1": 116, "symmetry": "E′ (⊥ c)", "relative_intensity": 1, "raman_active": true, "kinetic_energy": "Ca 48%, O 35%, V 18%"}, {"frequency_cm-1": 124, "symmetry": "A′", "relative_intensity": null, "raman_active": true, "kinetic_energy": "O 42%, Ca 32%, V 26%", "motion": "shifts VO₄ groups"}, {"frequency_cm-1": 128, "symmetry": "E″", "relative_intensity": null, "raman_active": true, "kinetic_energy": "Ca 48%, O 28%, V 24%"}, {"frequency_cm-1": 138, "symmetry": "A″ (∥ c)", "relative_intensity": 0, "raman_active": false, "kinetic_energy": "O 57%, Ca 32%"}, {"frequency_cm-1": 146, "symmetry": "E′ (⊥ c)", "relative_intensity": 2, "raman_active": true, "kinetic_energy": "O 46%, Ca 32%, V 22%"}, {"frequency_cm-1": 151, "symmetry": "A″ (∥ c)", "relative_intensity": 0, "raman_active": false, "kinetic_energy": "O 48%, Ca 47%"}, {"frequency_cm-1": 155, "symmetry": "A′", "relative_intensity": null, "raman_active": true, "kinetic_energy": "O 54%, Ca 41%"}, {"frequency_cm-1": 163, "symmetry": "E′ (⊥ c)", "relative_intensity": 10, "raman_active": true, "kinetic_energy": "Ca 44%, O 40%, V 15%"}, {"frequency_cm-1": 174, "symmetry": "E″", "relative_intensity": null, "raman_active": true, "kinetic_energy": "O 50%, Ca 46%"}, {"frequency_cm-1": 178, "symmetry": "A′", "relative_intensity": null, "raman_active": true, "kinetic_energy": "Ca 47%, O 40%"}, {"frequency_cm-1": 179, "symmetry": "A″ (∥ c)", "relative_intensity": 0, "raman_active": false, "kinetic_energy": "Ca 62%, O 38%"}, {"frequency_cm-1": 189, "symmetry": "E′ (⊥ c)", "relative_intensity": 10, "raman_active": true, "kinetic_energy": "Ca 54%, O 34%"}, {"frequency_cm-1": 195, "symmetry": "E′ (⊥ c)", "relative_intensity": 0, "raman_active": true, "kinetic_energy": "O 49%, Ca 42%"}, {"frequency_cm-1": 195, "symmetry": "A′", "relative_intensity": null, "raman_active": true, "kinetic_energy": "O 47%, V 27%, Ca 27%"}, {"frequency_cm-1": 197, "symmetry": "E″", "relative_intensity": null, "raman_active": true, "kinetic_energy": "O 60%, Ca 36%", "motion": "turns VO₄ groups"}, {"frequency_cm-1": 202, "symmetry": "A″ (∥ c)", "relative_intensity": 0, "raman_active": false, "kinetic_energy": "O 55%, V 32%"}, {"frequency_cm-1": 204, "symmetry": "E″", "relative_intensity": null, "raman_active": true, "kinetic_energy": "Ca 44%, O 43%"}, {"frequency_cm-1": 212, "symmetry": "A′", "relative_intensity": null, "raman_active": true, "kinetic_energy": "O 45%, Ca 39%, V 16%"}, {"frequency_cm-1": 216, "symmetry": "E′ (⊥ c)", "relative_intensity": 15, "raman_active": true, "kinetic_energy": "Ca 58%, O 30%"}, {"frequency_cm-1": 219, "symmetry": "A′", "relative_intensity": null, "raman_active": true, "kinetic_energy": "Ca 49%, O 42%"}, {"frequency_cm-1": 223, "symmetry": "E″", "relative_intensity": null, "raman_active": true, "kinetic_energy": "Ca 47%, O 43%"}, {"frequency_cm-1": 233, "symmetry": "E′ (⊥ c)", "relative_intensity": 4, "raman_active": true, "kinetic_energy": "Ca 58%, O 28%"}, {"frequency_cm-1": 234, "symmetry": "A″ (∥ c)", "relative_intensity": 5, "raman_active": false, "kinetic_energy": "O 51%, Ca 44%"}, {"frequency_cm-1": 236, "symmetry": "A′", "relative_intensity": null, "raman_active": true, "kinetic_energy": "O 41%, Ca 32%, V 27%"}, {"frequency_cm-1": 244, "symmetry": "E′ (⊥ c)", "relative_intensity": 4, "raman_active": true, "kinetic_energy": "Ca 64%, O 23%"}, {"frequency_cm-1": 249, "symmetry": "A″ (∥ c)", "relative_intensity": 10, "raman_active": false, "kinetic_energy": "Ca 47%, O 34%, V 19%"}, {"frequency_cm-1": 266, "symmetry": "E′ (⊥ c)", "relative_intensity": 6, "raman_active": true, "kinetic_energy": "O 48%, Ca 41%"}, {"frequency_cm-1": 267, "symmetry": "E″", "relative_intensity": null, "raman_active": true, "kinetic_energy": "O 71%, Ca 26%", "motion": "turns VO₄ groups"}, {"frequency_cm-1": 270, "symmetry": "A′", "relative_intensity": null, "raman_active": true, "kinetic_energy": "Ca 77%"}, {"frequency_cm-1": 275, "symmetry": "A″ (∥ c)", "relative_intensity": 3, "raman_active": false, "kinetic_energy": "O 64%, Ca 35%"}, {"frequency_cm-1": 287, "symmetry": "A′", "relative_intensity": null, "raman_active": true, "kinetic_energy": "Ca 87%"}, {"frequency_cm-1": 308, "symmetry": "A′", "relative_intensity": null, "raman_active": true, "kinetic_energy": "Ca 94%"}, {"frequency_cm-1": 315, "symmetry": "E″", "relative_intensity": null, "raman_active": true, "kinetic_energy": "O 70%, Ca 27%"}, {"frequency_cm-1": 321, "symmetry": "A″ (∥ c)", "relative_intensity": 5, "raman_active": false, "kinetic_energy": "O 66%, Ca 34%"}, {"frequency_cm-1": 345, "symmetry": "E″", "relative_intensity": null, "raman_active": true, "kinetic_energy": "O 92%", "motion": "bends VO₄ groups"}, {"frequency_cm-1": 350, "symmetry": "E′ (⊥ c)", "relative_intensity": 1, "raman_active": true, "kinetic_energy": "O 84%", "motion": "bends VO₄ groups"}, {"frequency_cm-1": 351, "symmetry": "A′", "relative_intensity": null, "raman_active": true, "kinetic_energy": "O 72%, V 15%", "motion": "bends VO₄ groups"}, {"frequency_cm-1": 351, "symmetry": "A″ (∥ c)", "relative_intensity": 2, "raman_active": false, "kinetic_energy": "O 88%", "motion": "bends VO₄ groups"}, {"frequency_cm-1": 356, "symmetry": "E″", "relative_intensity": null, "raman_active": true, "kinetic_energy": "O 86%", "motion": "bends VO₄ groups"}, {"frequency_cm-1": 360, "symmetry": "A″ (∥ c)", "relative_intensity": 4, "raman_active": false, "kinetic_energy": "O 76%, V 17%", "motion": "bends VO₄ groups"}, {"frequency_cm-1": 363, "symmetry": "A′", "relative_intensity": null, "raman_active": true, "kinetic_energy": "O 74%, V 22%", "motion": "bends VO₄ groups"}, {"frequency_cm-1": 366, "symmetry": "E′ (⊥ c)", "relative_intensity": 0, "raman_active": true, "kinetic_energy": "O 84%", "motion": "bends VO₄ groups"}, {"frequency_cm-1": 375, "symmetry": "E″", "relative_intensity": null, "raman_active": true, "kinetic_energy": "O 80%", "motion": "bends VO₄ groups"}, {"frequency_cm-1": 392, "symmetry": "E′ (⊥ c)", "relative_intensity": 1, "raman_active": true, "kinetic_energy": "O 72%, V 20%", "motion": "bends VO₄ groups"}, {"frequency_cm-1": 398, "symmetry": "E″", "relative_intensity": null, "raman_active": true, "kinetic_energy": "O 89%", "motion": "bends VO₄ groups"}, {"frequency_cm-1": 403, "symmetry": "A′", "relative_intensity": null, "raman_active": true, "kinetic_energy": "O 90%", "motion": "bends VO₄ groups"}, {"frequency_cm-1": 407, "symmetry": "E′ (⊥ c)", "relative_intensity": 2, "raman_active": true, "kinetic_energy": "O 86%", "motion": "bends VO₄ groups"}, {"frequency_cm-1": 416, "symmetry": "A″ (∥ c)", "relative_intensity": 2, "raman_active": false, "kinetic_energy": "O 94%", "motion": "bends VO₄ groups"}, {"frequency_cm-1": 418, "symmetry": "A″ (∥ c)", "relative_intensity": 2, "raman_active": false, "kinetic_energy": "O 90%", "motion": "bends VO₄ groups"}, {"frequency_cm-1": 420, "symmetry": "E′ (⊥ c)", "relative_intensity": 3, "raman_active": true, "kinetic_energy": "O 81%, V 16%", "motion": "bends VO₄ groups"}, {"frequency_cm-1": 427, "symmetry": "A′", "relative_intensity": null, "raman_active": true, "kinetic_energy": "O 86%", "motion": "bends VO₄ groups"}, {"frequency_cm-1": 438, "symmetry": "E′ (⊥ c)", "relative_intensity": 18, "raman_active": true, "kinetic_energy": "O 86%"}, {"frequency_cm-1": 451, "symmetry": "A′", "relative_intensity": null, "raman_active": true, "kinetic_energy": "O 80%, V 16%", "motion": "bends VO₄ groups"}, {"frequency_cm-1": 461, "symmetry": "A′", "relative_intensity": null, "raman_active": true, "kinetic_energy": "O 85%", "motion": "bends VO₄ groups"}, {"frequency_cm-1": 474, "symmetry": "E′ (⊥ c)", "relative_intensity": 6, "raman_active": true, "kinetic_energy": "O 87%", "motion": "bends VO₄ groups"}, {"frequency_cm-1": 783, "symmetry": "E′ (⊥ c)", "relative_intensity": 32, "raman_active": true, "kinetic_energy": "O 69%, V 31%", "motion": "stretches V–O antisymmetrically"}, {"frequency_cm-1": 792, "symmetry": "A′", "relative_intensity": null, "raman_active": true, "kinetic_energy": "O 74%, V 26%", "motion": "stretches V–O antisymmetrically"}, {"frequency_cm-1": 819, "symmetry": "A″ (∥ c)", "relative_intensity": 76, "raman_active": false, "kinetic_energy": "O 68%, V 32%", "motion": "stretches V–O antisymmetrically"}, {"frequency_cm-1": 826, "symmetry": "E′ (⊥ c)", "relative_intensity": 100, "raman_active": true, "kinetic_energy": "O 67%, V 33%", "motion": "stretches V–O antisymmetrically"}, {"frequency_cm-1": 832, "symmetry": "E″", "relative_intensity": null, "raman_active": true, "kinetic_energy": "O 67%, V 33%", "motion": "stretches V–O antisymmetrically"}, {"frequency_cm-1": 835, "symmetry": "A′", "relative_intensity": null, "raman_active": true, "kinetic_energy": "O 72%, V 27%", "motion": "stretches V–O antisymmetrically"}, {"frequency_cm-1": 844, "symmetry": "E″", "relative_intensity": null, "raman_active": true, "kinetic_energy": "O 68%, V 31%", "motion": "stretches V–O antisymmetrically"}, {"frequency_cm-1": 846, "symmetry": "E′ (⊥ c)", "relative_intensity": 0, "raman_active": true, "kinetic_energy": "O 71%, V 29%", "motion": "stretches V–O antisymmetrically"}, {"frequency_cm-1": 861, "symmetry": "A″ (∥ c)", "relative_intensity": 0, "raman_active": false, "kinetic_energy": "O 67%, V 32%", "motion": "stretches V–O antisymmetrically"}, {"frequency_cm-1": 869, "symmetry": "E′ (⊥ c)", "relative_intensity": 4, "raman_active": true, "kinetic_energy": "O 85%", "motion": "stretches V–O"}, {"frequency_cm-1": 876, "symmetry": "A′", "relative_intensity": null, "raman_active": true, "kinetic_energy": "O 90%", "motion": "stretches V–O"}, {"frequency_cm-1": 882, "symmetry": "E′ (⊥ c)", "relative_intensity": 9, "raman_active": true, "kinetic_energy": "O 92%", "motion": "stretches V–O"}, {"frequency_cm-1": 882, "symmetry": "A′", "relative_intensity": null, "raman_active": true, "kinetic_energy": "O 89%", "motion": "stretches V–O"}, {"frequency_cm-1": 892, "symmetry": "E′ (⊥ c)", "relative_intensity": 6, "raman_active": true, "kinetic_energy": "O 79%, V 20%", "motion": "stretches V–O"}, {"frequency_cm-1": 894, "symmetry": "A′", "relative_intensity": null, "raman_active": true, "kinetic_energy": "O 72%, V 27%", "motion": "stretches V–O antisymmetrically"}, {"frequency_cm-1": 956, "symmetry": "A′", "relative_intensity": null, "raman_active": true, "kinetic_energy": "O 72%, V 28%", "motion": "stretches V–O antisymmetrically"}]}, "ground_state": {"method": "r²SCAN", "program": "dft", "energy_above_hull_meV_per_atom": 0, "magnetic_order": "none"}, "notes_on_the_results": {"notes": ["The Born charges, as means over directions and each element's atoms, are 2.54 for Ca, 3.36 for V and −1.83 for O. A line's dipole needn't follow from the mean Born charges, since their principal values run from −3.68 to −0.79 for O.", "The lowest vibration at Γ, at 21i cm⁻¹, is too near zero to tell whether the crystal would distort.", "The remaining notes are on the crystal's structure and ground state.", "The crystal's relaxation began in space group P3 with 41 atoms in the primitive cell, and ended within 0.03 Å of the higher symmetry of space group P-6.", "Learned potentials relaxed some other structures of this formula and put them higher, and DFT didn't calculate them, so one may still be lower."]}, "run_times": {"this_property": ["r²SCAN DFPT Γ-point phonons, permittivity and Born charges with their ground state (41 atoms, 36 k-points, further k-points of its own for the field's response): 10 s on one H100 GPU."]}}